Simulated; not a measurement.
{"material": "Nb(110) on LaScO₃(010) (orthorhombic perovskite structure)", "family": "metal films on oxides and halides", "design": {"metal": "Nb(110)", "substrate": "LaScO3(010)"}, "interface": "Nb(110) on LaScO₃(010) (orthorhombic perovskite structure)", "metal_structure": "bcc", "model": "A clean film on a clean face, at 0 K. It is strained to a common cell with at least six of its atoms to a layer, and never to a smaller one or a multiple of that, even where the two lattices match, so it usually meets the face at many different sites. The work of adhesion is the work to part them, or twice the metal's surface energy if that is less. The contact angle follows from it by the Young–Dupré equation.", "method": "r²SCAN+rVV10 with PAW, in the DFT code. The learned potential PET-MAD searched for the face's reconstruction and the film's placing, and DFT relaxed the lowest that it found, with the ceramic's lower half held and the film's outer layers rigid. There is no dipole correction. The film was laid on two reconstructions. The first is from a search of the face's smallest cell, and the second is the lowest that fits this cell from further searches, of larger cells too. The work is counted from the more stable interface, which is the second, to the lower of the two bare slabs and of the two free films. The structures, the distances and the work before the sides relax are that interface's. The ceramic's surface energy is that of the lowest reconstruction that PET-MAD found in short searches of the face's smallest cell and of larger ones, by r²SCAN+rVV10, with its own PAW datasets and a smooth cutoff centred on 540 eV. It was relaxed on the slab's top, and the underside's share was taken off, so that the value is for a slab with it on both faces. A longer search might lower it. The metal's surface energy is for the film's own strain, by r²SCAN+rVV10, with its own PAW datasets and a smooth cutoff centred on 330 eV. The crystal was strained in the plane as the film is, and its planes' spacing was relaxed. A slab of eight such planes, with one cell in the plane and so no room to reconstruct, was relaxed, and counted from that crystal. With no strain that method gives 2.49 J/m², against 2.48 at 450 eV in the DFT code. Each material's crystal and the ceramic's surface energy were calculated once beforehand, and aren't among this design's timed runs. The crystals are from the DFT code.", "check_against_measurements": {"summary": "The work of adhesion was compared with published wetting, mostly read at second hand (Harding 1970, Ogino 1973, Li 1992, Gladkikh 2015, and others). Nearly all is of liquid drops, whose works were divided by 0.78, the median ratio of the liquids' measured tensions to the calculated surface energies. On 46 pairs, changes were 0.73 J/m² off, against 0.84 for predicting none, but changes of substrate alone were no better than predicting none, and Fe, Co and Ni on silica came out about 1 J/m² too low. So the least change is supported only for a change of metal. A single contact angle, fitted to all pairs, does better, at 0.60. Pairs that reacted in the laboratory were left out, though some are allowed here, such as Ti on MgO. The angle was not scored, and the height and the barrier are unchecked. Three pairs that were found later, on Y₂O₃ and BaTiO₃, were missed by 0.4 to 0.6 J/m², and leave those figures nearly as they are. Only 16 of the listed crystals were compared, so the rest are unchecked, as are films of Sb, Bi and compounds.", "properties": {"work of adhesion": {"bar": "missed, with an error in a change of 0.73 J/m² where at most 0.45 was allowed, and 73% of signs right where 80% were needed", "least_change_taken_as_resolved": "0.8 J/m²"}}, "failed": {"a work of adhesion's change between two substrates": "an error in a change of 0.68 J/m², against a bar of 0.45 and 0.60 for predicting no change"}}, "warnings": ["This face is polar, so half of its outermost plane was moved to the slab's other side. A real one may be compensated otherwise."], "caution": "Some of these results are doubtful; see the notes after them.", "work_of_adhesion_J_per_m2": 1.56, "work_to_part_J_per_m2": 1.56, "work_to_part_before_sides_relax_J_per_m2": 2.79, "work_to_part_by_PET_MAD_J_per_m2": 1.16, "given_back_as_sides_relax_J_per_m2": {"film": 0.37, "ceramic": 0.86}, "contact_angle_degrees": 111, "metal_surface_energy_J_per_m2": 2.45, "ceramic_surface_energy_mean_of_both_faces_J_per_m2": 1.75, "first_layer_above_highest_ceramic_atom_angstrom": 1.46, "first_layer_to_nearest_ceramic_atom": {"Nb–Sc": {"least_angstrom": 2.63, "mean_angstrom": 3.36, "film_atoms": 9, "film_atoms_near_the_least": 2, "near_means_within_angstrom": 0.35}, "Nb–O": {"least_angstrom": 2.1, "mean_angstrom": 2.76, "film_atoms": 9, "film_atoms_near_the_least": 5, "near_means_within_angstrom": 0.35}, "Nb–La": {"least_angstrom": 3.81, "mean_angstrom": 4.23, "film_atoms": 9, "film_atoms_near_the_least": 4, "near_means_within_angstrom": 0.35}}, "in_the_top_angstrom_of_a_cell_of_the_bare_face": "4 O and 2 Sc, over the 2 cells that the film spans, for the reconstruction under the film", "area_angstrom2": 65.4, "film_principal_strains": [0.0037, -0.0567], "angle_as_laid_between_film_shortest_in_plane_bond_and_face_shortest_repeat_degrees": 45.6, "k_mesh": [3, 3, 1], "electron_barrier_with_HSE06_edges_eV": 2.1, "ceramic_HSE06_gap_on_its_mesh_eV": 5.86, "barrier_range_over_the_middle_atoms_eV": 0.41, "barrier_definition": "The bulk's HSE06 conduction edge, lined up on the electrostatic potential at the slab's middle atoms, less the slab's r²SCAN+rVV10 Fermi level. The range is the span of those atoms' line-ups. That span is between single sites of a thin, relaxed slab, and isn't the mean's error. In 173 test designs the innermost atoms alone moved the mean by at most about 0.25 eV.", "crystals": ["LaScO₃ is indexed in Pnma, with a = 5.776 Å, b = 8.071 Å, c = 5.665 Å, as DFT relaxed it. It started from the Crystallography Open Database's entry 1532823, which PET-MAD relaxed first."], "structure_relaxed_by_PET_MAD": {"cell_angstrom": [[5.665, 5.776, 0.0], [-5.665, 5.776, 0.0], [0.0, 0.0, 36.267]], "elements": ["Sc", "Sc", "O", "O", "O", "O", "La", "La", "La", "La", "O", "O", "O", "O", "O", "O", "O", "O", "Sc", "Sc", "Sc", "Sc", "O", "O", "O", "O", "La", "La", "La", "La", "O", "O", "O", "O", "O", "O", "O", "O", "Sc", "Sc", "Sc", "Sc", "O", "O", "O", "O", "La", "La", "La", "La", "O", "O", "O", "O", "O", "O", "O", "O", "Sc", "Sc", "Sc", "Sc", "O", "O", "O", "O", "La", "La", "La", "La", "O", "O", "O", "O", "O", "O", "O", "O", "Sc", "Sc", "Nb", "Nb", "Nb", "Nb", "Nb", "Nb", "Nb", "Nb", "Nb", "Nb", "Nb", "Nb", "Nb", "Nb", "Nb", "Nb", "Nb", "Nb", "Nb", "Nb", "Nb", "Nb", "Nb", "Nb", "Nb", "Nb", "Nb", "Nb", "Nb", "Nb", "Nb", "Nb", "Nb", "Nb", "Nb", "Nb"], "positions_angstrom": [[2.74, 2.979, 5.5], [2.74, 8.755, 5.5], [1.393, 1.767, 5.837], [1.393, 7.543, 5.837], [1.782, 4.508, 5.894], [-3.883, 4.508, 5.894], [-2.969, 6.034, 7.429], [2.696, 6.034, 7.429], [0.179, 3.242, 7.424], [0.179, 9.017, 7.424], [-2.118, 8.45, 7.278], [-2.118, 2.675, 7.278], [4.959, 5.476, 7.501], [-0.705, 5.476, 7.501], [1.659, 4.567, 9.017], [-4.006, 4.567, 9.017], [1.191, 1.709, 8.992], [1.191, 7.485, 8.992], [-2.798, 8.665, 9.463], [-2.798, 2.889, 9.463], [5.61, 5.791, 9.402], [-0.055, 5.791, 9.402], [-1.674, 6.984, 9.883], [3.99, 6.984, 9.883], [-1.174, 9.847, 9.923], [-1.174, 4.072, 9.923], [2.88, 5.53, 11.47], [-2.785, 5.53, 11.47], [-0.055, 8.411, 11.471], [-0.055, 2.636, 11.471], [2.289, 3.058, 11.447], [2.289, 8.834, 11.447], [-5.114, 5.961, 11.461], [0.55, 5.961, 11.461], [-1.158, 9.844, 13.063], [-1.158, 4.068, 13.063], [-1.675, 6.956, 13.063], [3.99, 6.956, 13.063], [0.0, 0.0, 13.481], [0.0, 5.776, 13.481], [2.832, 2.888, 13.481], [-2.832, 2.888, 13.481], [1.177, 1.68, 13.934], [1.182, 7.451, 13.956], [1.652, 4.564, 13.942], [-4.006, 4.566, 13.92], [-2.889, 6.009, 15.455], [2.746, 6.046, 15.502], [0.071, 3.126, 15.47], [0.071, 8.9, 15.502], [-2.261, 8.437, 15.518], [-2.268, 2.722, 15.551], [5.081, 5.575, 15.512], [-0.545, 5.56, 15.566], [1.693, 4.607, 17.115], [-3.966, 4.634, 17.084], [1.159, 1.692, 17.085], [1.149, 7.505, 17.14], [2.793, 2.875, 17.508], [-2.828, 2.934, 17.567], [-5.662, 5.781, 17.488], [0.02, 5.754, 17.564], [-1.623, 6.99, 18.07], [3.991, 6.993, 18.05], [-1.175, 9.859, 18.003], [-1.149, 4.105, 18.2], [3.025, 5.374, 19.536], [-2.893, 5.7, 19.567], [-0.194, 8.404, 19.6], [-0.026, 2.445, 19.655], [2.238, 3.025, 19.502], [2.097, 9.048, 19.526], [-5.128, 5.982, 19.49], [0.773, 6.063, 19.614], [0.646, 8.73, 22.074], [-1.353, 4.032, 21.483], [-1.355, 6.923, 21.246], [3.764, 6.943, 21.162], [2.663, 8.593, 21.363], [0.026, 5.499, 21.384], [0.1, 10.314, 23.445], [-1.105, 7.701, 23.226], [3.314, 10.902, 23.522], [-1.843, 12.206, 23.18], [-3.032, 9.579, 23.536], [1.367, 12.812, 23.617], [1.874, 8.284, 23.882], [-4.829, 11.44, 23.982], [-0.532, 14.748, 23.52], [1.681, 10.611, 25.978], [0.392, 8.031, 26.034], [-0.876, 5.434, 26.001], [-0.208, 12.486, 25.918], [-1.453, 9.939, 25.898], [-2.708, 7.377, 25.925], [-2.055, 14.442, 26.018], [-3.292, 11.853, 26.08], [-4.587, 9.232, 26.029], [0.117, 10.26, 28.437], [-1.142, 7.693, 28.437], [3.264, 10.901, 28.437], [-1.771, 12.185, 28.437], [-3.03, 9.618, 28.437], [1.376, 12.827, 28.437], [2.005, 8.334, 28.437], [-4.918, 11.543, 28.437], [-0.513, 14.752, 28.437], [1.69, 10.58, 30.767], [0.432, 8.014, 30.767], [-0.827, 5.447, 30.767], [-0.198, 12.506, 30.767], [-1.457, 9.939, 30.767], [-2.716, 7.372, 30.767], [-2.086, 14.431, 30.767], [-3.345, 11.864, 30.767], [-4.604, 9.297, 30.767]]}, "structure_relaxed_by_DFT": {"cell_angstrom": [[5.665, 5.776, 0.0], [-5.665, 5.776, 0.0], [0.0, 0.0, 36.267]], "elements": ["Sc", "Sc", "O", "O", "O", "O", "La", "La", "La", "La", "O", "O", "O", "O", "O", "O", "O", "O", "Sc", "Sc", "Sc", "Sc", "O", "O", "O", "O", "La", "La", "La", "La", "O", "O", "O", "O", "O", "O", "O", "O", "Sc", "Sc", "Sc", "Sc", "O", "O", "O", "O", "La", "La", "La", "La", "O", "O", "O", "O", "O", "O", "O", "O", "Sc", "Sc", "Sc", "Sc", "O", "O", "O", "O", "La", "La", "La", "La", "O", "O", "O", "O", "O", "O", "O", "O", "Sc", "Sc", "Nb", "Nb", "Nb", "Nb", "Nb", "Nb", "Nb", "Nb", "Nb", "Nb", "Nb", "Nb", "Nb", "Nb", "Nb", "Nb", "Nb", "Nb", "Nb", "Nb", "Nb", "Nb", "Nb", "Nb", "Nb", "Nb", "Nb", "Nb", "Nb", "Nb", "Nb", "Nb", "Nb", "Nb", "Nb", "Nb"], "positions_angstrom": [[2.74, 2.979, 5.5], [2.74, 8.755, 5.5], [1.393, 1.767, 5.837], [1.393, 7.543, 5.837], [1.782, 4.508, 5.894], [-3.883, 4.508, 5.894], [-2.969, 6.034, 7.429], [2.696, 6.034, 7.429], [0.179, 3.242, 7.424], [0.179, 9.017, 7.424], [-2.118, 8.45, 7.278], [-2.118, 2.675, 7.278], [4.959, 5.476, 7.501], [-0.705, 5.476, 7.501], [1.659, 4.567, 9.017], [-4.006, 4.567, 9.017], [1.191, 1.709, 8.992], [1.191, 7.485, 8.992], [-2.798, 8.665, 9.463], [-2.798, 2.889, 9.463], [5.61, 5.791, 9.402], [-0.055, 5.791, 9.402], [-1.674, 6.984, 9.883], [3.99, 6.984, 9.883], [-1.174, 9.847, 9.923], [-1.174, 4.072, 9.923], [2.88, 5.53, 11.47], [-2.785, 5.53, 11.47], [-0.055, 8.411, 11.471], [-0.055, 2.636, 11.471], [2.289, 3.058, 11.447], [2.289, 8.834, 11.447], [-5.114, 5.961, 11.461], [0.55, 5.961, 11.461], [-1.158, 9.844, 13.063], [-1.158, 4.068, 13.063], [-1.675, 6.956, 13.063], [3.99, 6.956, 13.063], [0.0, 0.0, 13.481], [0.0, 5.776, 13.481], [2.832, 2.888, 13.481], [-2.832, 2.888, 13.481], [1.163, 1.704, 13.91], [1.173, 7.473, 13.929], [1.665, 4.588, 13.913], [-3.996, 4.588, 13.894], [-2.875, 6.015, 15.468], [2.749, 6.061, 15.508], [0.064, 3.142, 15.481], [0.063, 8.912, 15.503], [-2.267, 8.455, 15.498], [-2.285, 2.758, 15.532], [5.073, 5.603, 15.49], [-0.53, 5.596, 15.546], [1.687, 4.598, 17.078], [-3.988, 4.635, 17.058], [1.154, 1.694, 17.075], [1.125, 7.535, 17.164], [2.789, 2.88, 17.499], [-2.822, 2.949, 17.561], [-5.672, 5.791, 17.471], [0.027, 5.742, 17.564], [-1.646, 6.954, 18.004], [3.944, 6.957, 17.975], [-1.173, 9.841, 17.938], [-1.104, 4.058, 18.104], [3.058, 5.371, 19.564], [-2.934, 5.775, 19.595], [-0.148, 8.408, 19.51], [-0.019, 2.464, 19.655], [2.247, 2.988, 19.481], [2.126, 9.094, 19.499], [-5.188, 5.982, 19.477], [0.812, 6.03, 19.573], [0.637, 8.689, 22.028], [-1.39, 4.092, 21.439], [-1.326, 6.991, 21.105], [3.794, 6.99, 21.141], [2.658, 8.628, 21.336], [-0.004, 5.54, 21.345], [0.125, 10.327, 23.336], [-1.131, 7.725, 23.131], [3.251, 10.881, 23.53], [-1.839, 12.201, 23.162], [-3.03, 9.545, 23.438], [1.376, 12.806, 23.544], [1.871, 8.275, 23.824], [-4.854, 11.4, 23.916], [-0.535, 14.729, 23.473], [1.664, 10.589, 25.926], [0.382, 8.011, 25.956], [-0.87, 5.389, 25.962], [-0.202, 12.458, 25.855], [-1.452, 9.923, 25.855], [-2.697, 7.358, 25.848], [-2.067, 14.393, 25.971], [-3.308, 11.804, 25.998], [-4.583, 9.192, 25.953], [0.114, 10.226, 28.33], [-1.144, 7.659, 28.33], [3.261, 10.868, 28.33], [-1.774, 12.152, 28.33], [-3.032, 9.584, 28.33], [1.373, 12.793, 28.33], [2.003, 8.301, 28.33], [-4.921, 11.51, 28.33], [-0.515, 14.718, 28.33], [1.688, 10.547, 30.661], [0.429, 7.98, 30.661], [-0.83, 5.413, 30.661], [-0.2, 12.472, 30.661], [-1.459, 9.905, 30.661], [-2.718, 7.338, 30.661], [-2.088, 14.398, 30.661], [-3.347, 11.831, 30.661], [-4.606, 9.264, 30.661]]}, "notes_on_the_results": {"warnings": ["The lowest reconstruction that was found lies 0.07 J/m² below the bare slab to which the work to part is counted, but doesn't fit this cell. So the work may be up to that much too high. The searches were short, so there may be lower ones.", "To fit the cell, the film's area is reduced by over 5%. The metal's surface energy is that strained film's. The comparison with measurements used unstrained ones, so it doesn't test this one.", "The work to part, the contact angle and any cap on the work of adhesion are the strained film's too. A thick film or a drop would shed the strain, and its values would need a less strained cell."]}, "run_times": ["search of a film's placings with PET-MAD (116 atoms): 105 s on 16 vCPUs (AMD EPYC).", "r²SCAN+rVV10 relaxation of a slab, 5 runs (36 to 116 atoms): 31 to 460 s each on 16 vCPUs (AMD EPYC).", "r²SCAN+rVV10 single point of a bare slab, 2 runs (80 atoms): 42 to 51 s each on 16 vCPUs (Intel Xeon).", "r²SCAN+rVV10 single point of a bare film in the DFT code, 2 runs (36 atoms): 32 to 63 s each on 16 vCPUs (AMD EPYC, Intel Xeon).", "r²SCAN+rVV10 single point of a joined cell, 2 runs (116 atoms): 84 to 104 s each on 16 vCPUs (AMD EPYC, Intel Xeon).", "r²SCAN+rVV10 single point of a crystal (20 atoms): 7 s on 16 vCPUs (AMD EPYC).", "HSE06 single point of a crystal (20 atoms): 34 s on 16 vCPUs (Intel Xeon).", "search of a film's placings with PET-MAD (116 atoms): 135 s on 16 vCPUs (AMD EPYC).", "r²SCAN+rVV10 relaxation of a joined cell (116 atoms): 448 s on 16 vCPUs (Intel Xeon).", "r²SCAN+rVV10 relaxation of a bare slab, 2 runs (80 atoms): 81 to 1,914 s each on 16 vCPUs (Intel Xeon).", "r²SCAN+rVV10 relaxation of a bare film in the DFT code, 2 runs (36 atoms): 181 to 310 s each on 16 vCPUs (Intel Xeon).", "r²SCAN+rVV10 relaxation of a metal's crystal and slab, 2 runs (8 atoms): 12 to 19 s each on 16 vCPUs (AMD EPYC)."]}